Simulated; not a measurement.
{"property": "binding of a point defect to a dislocation", "host": "GaAs", "host_structure": "zinc-blende", "dislocation": "Frank partial of vacancy type", "burgers_vector": "1/3⟨111⟩, 3.27 Å long", "line": "⟨110⟩", "fault_plane": "{111}", "core": "Ga core", "form": "a bonding that the learned potential proposed, split or spread over 8 Å", "defect": "Si in place of Ga", "series": ["Substitutes for Ga, and its vacancy, at the Frank partial of vacancy type (Ga core) in GaAs, by defect", "Si in place of Ga at the dislocations of GaAs, by dislocation"], "definition": "The defect's energy in the perfect crystal less that at its best place found at the core, each over the same cell without it, so that a positive value means attraction. The defect is defined by the atoms added and removed, and may take any shape. The main value has the Fermi level at the middle of each method's own gap, and on each side the charge that HSE06 makes stable there, among those found. The cores' own bands keep their filling.", "cell": "A periodic cell of 616 atoms, 16.0 Å long along the line, has two straight dislocations of opposite sign, joined by a ribbon of intrinsic stacking fault. Each lies 18 Å from the nearest other, and the cell was strained to cancel its mean stress, except along the line. The two cores are chemically unlike, and can carry opposite charges, which shifts each one's electrostatic potential. One dislocation takes the defect.", "method": "Plane-wave PAW DFT in our DFT code, at 0 K, with no vibrations or spin–orbit coupling. Every run has a cutoff of 330 eV (the middle of its fade, and below the program's default for many elements), with our DFT code's larger frozen core for As, and Gaussian smearing of 0.01 eV. r²SCAN relaxed the structures, at its own lattice. The values in HSE06 and a dielectric-dependent r²SCAN hybrid (8.6% exact exchange, which is 1/ε∞ in r²SCAN) are single points on those. Each supercell's energy follows our DFT code's search for lower electronic states, magnetic ones included. The reference is a perfect supercell of 576 atoms with the same length along the line. Forces are under 0.02 eV/Å, at the k-point (¼, ¼, ¼). Charged cells have Kumagai and Oba's correction, with r²SCAN's static permittivity (a mean of 13.7), and the two cells are aligned by the potential at the atoms farthest from the cores. A charge counts only where our own test finds its carriers bound to the defect, and not spread through the cell or along a core. A carrier that only a hybrid's own relaxation would trap is missed.", "search": "At the core the learned potential PET-MAD made 62 relaxations, from unlike sites and from random leaps. At each charge of the main search another learned potential relaxed 42 starts. DFT relaxed 25 structures: the lowest of those and some sites picked for their strain or bonding, and at other charges its own lowest and some with a bond opened. The perfect crystal was searched likewise, with 6 in DFT.", "known_errors": "This kind of calculation missed its small check against measurements. In Si, r²SCAN binds neutral O 44% and neutral B 90% more strongly than measured, and neutral Au 53% more weakly, though measurements average over sites. A weaker check of sites, mostly against images of nitride alloys, passed with 9 of 10: in eight cases in GaN, AlN and diamond (four from one experiment) r²SCAN puts the solute on the observed side of the core, as its size alone would, and in GaN it picks the dislocation that gathers more Al, but not the one that gathers more Mg. Binding energies in other hosts, and the charge levels, are unchecked. In 15 repeats, a cell with 1.8 times the atoms changed r²SCAN's binding by 0.025 eV (3%) on average, and by up to 0.08 eV (20%) for a charged dopant in GaAs. In 5, a longer line changed it by 0.016 eV (1%) on average. In 29 random cases, two searches from different seeds, one twice as wide and neither with exchanges of atoms, gave main values within 0.05 eV in 25. For a vacancy and an interstitial in SiC they differed by 0.6 and 0.7 eV (19 and 66%). In 6 cases the energy at some charge differed by over 0.1 eV, so the other charges and the levels are less sure. On 67 bindings in 14 semiconductors, r²SCAN in VASP differed by 0.024 eV (2%) on average, and at most by 0.18 eV (43%), for Cu in InP. That leaves out five in which VASP ended in another spin state, and those in which it gave no value. In 58 tests of r²SCAN, PBEsol and RPBE on small cells, these settings gave forces within 0.5% of those at 600 eV with the default cores.", "doubts": ["A charged defect's binding here includes the electrostatic potential of a charged line, which depends on the distance to the other core, and in a real crystal on its screening."], "charge": {"at_the_core": 1, "in_the_perfect_crystal": 1}, "binding_energy_eV": {"r²SCAN": 0.54, "HSE06": 0.56, "dielectric-dependent r²SCAN hybrid": 0.56}, "agreement": "All find attraction. They span 0.02 eV, or 4% of their mean size.", "by_charge": {"+1": {"r²SCAN at the core": "3 As + 1 Ga at 2.35–2.50 Å, 0.0 μB", "r²SCAN in the perfect crystal": "4 As at 2.40 Å, 0.0 μB", "binding_eV": {"r²SCAN": 0.54, "HSE06": 0.56}}, "0": {"r²SCAN at the core": "3 As + 1 Ga at 2.38–2.40 Å, 1.0 μB, and metastable, as freeing carriers to a band gains 0.10 eV", "r²SCAN in the perfect crystal": "leaves electrons in a band"}, "−1": {"r²SCAN at the core": "2 Ga + 2 As at 2.38–2.46 Å, 0.0 μB", "r²SCAN in the perfect crystal": "3 As at 2.40 Å, 0.0 μB, and metastable, as freeing carriers to a band gains 1.30 eV"}, "−2": {"r²SCAN at the core": "1 As + 3 Ga at 2.37–2.55 Å, 1.0 μB, but not stable while the clean core is neutral, so the core itself may hold these carriers", "r²SCAN in the perfect crystal": "not calculated"}, "−3": {"r²SCAN at the core": "3 Ga + 1 As at 2.35–2.51 Å, 0.0 μB, but not stable while the clean core is neutral, so the core itself may hold these carriers", "r²SCAN in the perfect crystal": "not calculated"}}, "charge_levels": {"about": "Transitions between the charges that count, in eV above the perfect crystal's valence edge, so with no shallow, hydrogen-like ones. HSE06 has only the charges that r²SCAN makes stable in or near its gap, at the core or in the crystal. The core's are given only within the window in which the clean core stays neutral, as judged by the clean array's bands and by opening a bond to trap two carriers.", "r²SCAN": {"crystal's_gap": 0.96, "in_the_perfect_crystal": "none found", "window": [0.09, 0.85], "at_the_core": {"+1/−1": 0.65}, "binding_eV_with_the_Fermi_level_at_the_window's_ends": [0.54, 0.93]}, "HSE06": {"crystal's_gap": 1.36, "in_the_perfect_crystal": "none found", "window": [0.1, 1.22], "at_the_core": {"+1/−1": 0.91}, "binding_eV_with_the_Fermi_level_at_the_window's_ends": [0.56, 1.18]}}, "by_place": {"about": "r²SCAN's binding at each unlike place that it relaxed, with the charge +1 there and in the perfect crystal. It leaves out 2 where the defect didn't hold that charge or the other dislocation changed, which may be lower.", "columns": ["x from the core's middle (Å)", "y", "the clean site's volume (% over the crystal's)", "nearest atoms", "binding (eV)"], "rows": [[-0.2, 3.3, -2.9, "3 As + 1 Ga at 2.35–2.50 Å", 0.54], [1.8, -2.4, -3.0, "3 As + 1 Ga at 2.37–2.39 Å", 0.41], [-1.4, -3.0, -3.6, "4 As at 2.36–2.39 Å", 0.33], [-3.5, 3.4, -5.7, "4 As at 2.34–2.38 Å", 0.32], [-6.7, 13.2, -0.2, "4 As at 2.39–2.40 Å", -0.02, "between the dislocations"], [0.6, -0.3, 9.4, "3 As + 1 Ga at 2.37–2.51 Å", -0.09], [5.3, -1.5, 13.6, "4 As at 2.41–2.58 Å", -0.35]]}, "structures_in_r²SCAN": {"about": "Of the main states. Atoms are given in Å from the guest, with z along the line, and at the core y normal to {111}. The crystal's nearest neighbours are 2.45 Å apart. A Löwdin charge depends on its basis, and suits only a comparison of the two places.", "clean_core": {"period_ang": 8.02, "in_8.02_ang_of_line": {"rings_of_3_4_5_or_7_atoms": {"4": 2, "5": 7, "7": 6}, "atoms_without_their_four_usual_neighbours": {"As bonded to 5 Ga": 2, "Ga bonded to 3 As and 1 Ga": 6}}, "shortest_and_longest_bonds_ang": {"Ga–As": [2.38, 2.72], "Ga–Ga": [2.4, 2.47]}, "least_and_greatest_bond_angle_deg": [75, 157]}, "at_the_core": {"ang_from_the_core's_middle": 3.3, "side": "level with its middle", "clean_site's_Voronoi_volume_percent_over_the_crystal's": -2.9, "clean_site's_neighbours": {"As": 3, "Ga": 1}, "electron's_potential_energy_at_the_clean_site_over_the_far_atoms'_eV": 0.51, "nearest_atoms": "3 As + 1 Ga at 2.35–2.50 Å", "ang_off_its_site": 0.04, "host_atoms_that_moved_over_0.3_bonds": 0, "Lowdin_charge_e": 0.27, "moment_added_to_the_cell_muB": 0.0, "charge_correction_eV": 0.05, "atoms": ["Si 0.00 0.00 0.00", "As 0.15 2.23 -0.71", "As -2.15 -0.69 -0.71", "As 1.86 -1.31 -0.72", "Ga 0.02 -0.01 2.50", "Ga -0.94 3.22 1.27", "Ga -3.37 0.08 1.28", "Ga 3.34 -0.95 1.27", "Ga 2.56 2.62 -0.73", "Ga 0.91 -3.55 -0.75", "Ga -2.20 -3.10 -0.73", "As 0.15 2.28 3.22", "As -2.19 -0.70 3.24", "As 1.93 -1.35 3.24", "As 3.58 1.57 1.26", "As -0.85 -3.82 1.28", "Ga -0.95 3.06 -2.78", "Ga -3.27 0.12 -2.77", "As -3.26 2.50 1.25", "Ga 3.26 -0.83 -2.77"]}, "in_the_perfect_crystal": {"nearest_atoms": "4 As at 2.40 Å", "ang_off_its_site": 0.0, "host_atoms_that_moved_over_0.3_bonds": 0, "Lowdin_charge_e": 0.38, "moment_added_to_the_cell_muB": 0.0, "charge_correction_eV": 0.06, "atoms": ["Si 0.00 0.00 0.00", "As 0.00 2.40 0.00", "As -2.26 -0.80 0.00", "As 1.13 -0.80 -1.96", "As 1.13 -0.80 1.96", "Ga 3.49 0.02 -1.98", "Ga -1.17 3.26 -2.03", "Ga 3.49 0.02 1.98", "Ga -3.46 0.02 -2.03", "Ga 1.14 -3.29 -1.98", "Ga -1.17 3.26 2.03", "Ga 1.14 -3.29 1.98", "Ga 2.34 3.26 0.00", "Ga -3.46 0.02 2.03", "Ga -2.29 -3.29 0.00", "Ga -0.03 0.02 -4.01", "Ga -0.03 0.02 4.01"]}}, "run_times": ["r²SCAN relaxation of the host alone in the dipole's cell, with a search for lower electronic states, in our DFT code (616 atoms): 56 s on one H200.", "a search of a defect's sites and shapes, with the learned potential PET-MAD, 2 runs (576 to 616 atoms): 178 to 222 s each on 16 vCPUs (AMD EPYC, Intel Xeon).", "r²SCAN relaxation of the defect in the dipole's cell, with a search for lower electronic states, in our DFT code, 25 runs (616 atoms): 54 to 193 s each on one H100.", "relaxations with a learned potential, and not DFT, 8 runs (576 to 616 atoms): 4 to 9 s each on one shared H100.", "r²SCAN relaxation of the host after the guest has left, in the dipole's cell, with a search for lower electronic states, in our DFT code, 5 runs (616 atoms): 63 to 98 s each on one H100.", "HSE06 single point of the defect in the dipole's cell, with a search for lower electronic states, in our DFT code, 4 runs (616 atoms): 112 to 122 s each on one H100.", "HSE06 single point of the host alone in the dipole's cell, with a search for lower electronic states, in our DFT code (616 atoms): 108 s on one H200.", "r²SCAN relaxation of carriers that the clean core traps, in the dipole's cell, with a search for lower electronic states, in our DFT code, 2 runs (616 atoms): 59 to 102 s each on one H200.", "HSE06 single point of carriers that the clean core traps, in the dipole's cell, with a search for lower electronic states, in our DFT code (616 atoms): 102 s on one H200.", "dielectric-dependent r²SCAN hybrid single point of the defect in the dipole's cell, with a search for lower electronic states, in our DFT code (616 atoms): 157 s on one H100.", "dielectric-dependent r²SCAN hybrid single point of the host alone in the dipole's cell, with a search for lower electronic states, in our DFT code (616 atoms): 134 s on one H200.", "r²SCAN relaxation of the host alone in the perfect supercell, with a search for lower electronic states, in our DFT code (576 atoms): 41 s on one H100.", "r²SCAN relaxation of the defect in the perfect supercell, with a search for lower electronic states, in our DFT code, 6 runs (576 atoms): 44 to 122 s each on one H200.", "HSE06 single point of the defect in the perfect supercell, with a search for lower electronic states, in our DFT code (576 atoms): 89 s on one H200.", "HSE06 single point of the host alone in the perfect supercell, with a search for lower electronic states, in our DFT code (576 atoms): 87 s on one H200.", "dielectric-dependent r²SCAN hybrid single point of the defect in the perfect supercell, with a search for lower electronic states, in our DFT code (576 atoms): 124 s on one H200.", "dielectric-dependent r²SCAN hybrid single point of the host alone in the perfect supercell, with a search for lower electronic states, in our DFT code (576 atoms): 114 s on one H200."]}